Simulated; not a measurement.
{"formula": "NaPuO(PO4)", "space_group": "C2/c", "property": "Bader charges", "method": {"name": "r²SCAN+U (U = 1 eV on Pu), with Bader's analysis of the density", "program": "our DFT code", "known_error": "In our tests on over 100 crystals, our DFT code's and VASP's mean charges of an element differed by 0.01 e in the median, and by about 0.3 e at most, in perchlorates, where our DFT code's match a calculation with all the electrons."}, "notes": ["Sites are numbered by element in the order of the structure's list, and are given only where an element's atoms differ by 0.05 e or more.", "A Bader charge is not an oxidation state: in a salt it's usually smaller, and in an alloy it also counts how the atoms share the space.", "Our own script averages the atoms' charges, and gives any maximum of the density on a bond between two like atoms of a non-metal or metalloid to those atoms.", "The values leave out spin–orbit coupling.", "The remaining notes are on the crystal's structure and ground state.", "r²SCAN+U can choose the wrong magnetic order, or give one to a crystal that really has none."], "caution": "The crystal's structure or ground state is in some doubt; see the notes after the results.", "values": {"mean_charges_e": {"Na": 0.91, "Pu": 2.54, "P": 3.87, "O": -1.46}, "charges_of_unlike_sites_e": {"O1": -1.17, "O2": -1.54, "O3": -1.54}, "mean_basin_volumes_Å3": {"Na": 9.7, "Pu": 16.5, "P": 2.9, "O": 17.4}}, "structure": {"cell": {"a": 7.306, "b": 9.034, "c": 7.762, "beta": 115.09}, "sites": [["Na", "4e", 0, 0.3374, 0.25], ["Pu", "4a", 0, 0, 0], ["P", "4e", 0, 0.6701, 0.25], ["O", "4e", 0, 0.0876, 0.25], ["O", "8f", 0.085, 0.2314, 0.6381], ["O", "8f", 0.1658, 0.4329, 0.8883]], "relaxed_in": "r²SCAN+U (U = 1 eV on Pu)", "starting_structure": "a calculated one from the Alexandria database"}, "ground_state": {"method": "r²SCAN+U", "program": "our DFT code", "energy_above_hull_meV_per_atom": 36, "magnetic_order": "ferromagnetic", "kind_of_order_is_decided_in_this_method": false}, "notes_on_the_results": {"notes": ["The remaining notes are on the crystal's structure and ground state.", "The ground state's moments on plutonium are the spins alone, without the orbital moments that spin–orbit coupling brings. The real moments on plutonium, and their order, may be quite different, or they may vanish.", "The magnetic order is undecided, since the lowest states are too close to rank with confidence."]}, "run_times": {"this_property": ["Our DFT code, r²SCAN+U single point with Bader charges (16 atoms, 192 k-points, spin-polarised): 45 s on 16 vCPUs (Intel Xeon)."]}}